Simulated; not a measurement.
{"formula": "CdS", "space_group": "P6_3mc", "property": "a U for most anions' p and metals' d shells, and the gap", "method": {"name": "ACBN0, starting from the crystal as relaxed in r²SCAN+rVV10", "program": "Octopus 16.4; Quantum ESPRESSO 7.5", "run_in": "PBEsol+U by ACBN0", "as_run": ["Octopus calculated a U, less its J, for each shell below, from its own orbitals and occupations by ACBN0, self-consistently in PBEsol, without spin or spin–orbit coupling and with no atom moved."], "by_quantity": ["band gap: PBEsol with ACBN0's U's"], "in_general": "ACBN0 gives most anions' p shells and most metals' filled or filling d shells a U, from their Hartree–Fock energy, self-consistently in PBEsol without spin–orbit coupling. Its orbitals aren't orthogonalised, which can change gaps by 1 eV. A magnet starts from its ground state's order, and its orbitals' states aren't searched. On 67 crystals, four magnetic, our tests missed measured gaps by 0.5 eV on average, and by up to 2.4. Octopus calculates the U's and the bands, and Quantum ESPRESSO checks the gap with the same U's. Our own scripts read the gaps from them."}, "notes": ["Octopus calculated a U, less its J, for each shell below, from its own orbitals and occupations by ACBN0, self-consistently in PBEsol, without spin or spin–orbit coupling and with no atom moved.", "Hubbard U: Cd 4d 13.63 and S 3p 4.67 eV. No other shell gets one. A state counts towards a U by its share on that shell, so the U is smaller, often by half, where the shell's band mixes with another.", "The band edges were sought on the k-mesh, and at the ground state's own edges and nearest valleys."], "values": {"band_gap_by_ACBN0_in_eV": 2.56, "mean_U_of_the_most_electronegative_anion's_p_shell_by_ACBN0_in_eV": 4.7}, "structure": {"cell": {"a": 4.146, "c": 6.731}, "sites": [["Cd", "2b", "1/3", "2/3", 0], ["S", "2b", "1/3", "2/3", 0.3773]], "relaxed_in": "r²SCAN+rVV10", "starting_structure": "a measured one from the Crystallography Open Database"}, "notes_on_the_results": {"notes": ["Band gap: those U's give 2.56 eV (Quantum ESPRESSO, which checks it, gives 2.60 eV). It is direct. In plain PBEsol, on the same structure, the gap is 1.05 eV."]}, "run_times": {"this_calculation": ["Octopus, PBEsol ACBN0 self-consistent DFT+U ground state with a second run without U (4 atoms, 32 k-points, 24×24×40 real-space grid): 99 s on 16 vCPUs (AMD EPYC)."]}}